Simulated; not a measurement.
{"material": "amorphous Si₇₆P₂₄ oxide", "nominal_atomic_percent": {"O": 67.95, "P": 7.69, "Si": 24.36}, "how_its_cells_were_made": "The learned potential PET-MAD-S 1.6 cooled 6 melts of about 102 atoms (starting temperature 4200 to 4500 K) at 92 to 99 K/ps, with its pressure corrected to DFT's, to 45% of their starting temperature, and then to 300 K in a few ps. VASP, in r²SCAN+rVV10 without spin, then relaxed each glass's atoms and volume at 0 K. Springs kept the hot anions from pairing. So fast a quench leaves more disorder than a real glass has, and the composition may really crystallise or unmix.", "cell": "Number 4 of 6. One cell's values scatter about the glass's.", "atoms_in_the_cell": {"O": 70, "P": 8, "Si": 25}, "structure": {"method": "A learned potential's quench, last relaxed in r²SCAN+rVV10 by our DFT code.", "cubic_cell_side_angstrom": 11.095, "positions_angstrom": {"O": [[9.05, 7.9, 8.14], [2.16, 10.61, 9.18], [8.61, 10.52, 2.42], [8.11, 10.24, 8.81], [8.01, 1.38, 10.63], [8.51, 1.83, 3.79], [10.35, 0.17, 4.22], [6.44, 0.8, 8.9], [2.83, 11.02, 6.48], [1.53, 1.18, 4.84], [6.58, 7.88, 9.02], [6.93, 8.42, 1.86], [0.62, 0.75, 10.84], [5.78, 0.92, 6.51], [10.7, 6.89, 0.0], [4.22, 7.34, 9.72], [3.78, 2.18, 1.92], [5.36, 1.99, 11.01], [5.67, 9.65, 3.51], [11.06, 7.16, 6.46], [5.19, 6.17, 7.69], [0.81, 2.07, 8.65], [5.61, 3.59, 6.77], [9.19, 6.79, 2.1], [2.15, 6.16, 0.31], [5.39, 7.11, 3.41], [7.55, 8.23, 4.25], [8.41, 4.01, 6.26], [3.67, 3.9, 11.09], [6.53, 5.69, 5.57], [0.33, 2.22, 2.86], [6.06, 5.62, 9.93], [10.36, 2.87, 10.49], [7.54, 4.18, 3.65], [9.02, 5.98, 4.64], [9.51, 9.08, 5.88], [6.85, 2.06, 1.93], [10.41, 4.07, 7.91], [1.53, 4.41, 9.57], [5.93, 2.34, 4.37], [3.73, 0.12, 4.18], [1.22, 10.78, 2.65], [7.84, 10.74, 4.93], [1.45, 3.93, 1.3], [4.22, 9.02, 5.53], [11.08, 7.23, 3.89], [3.66, 2.17, 5.58], [2.72, 8.63, 7.65], [7.05, 8.94, 6.75], [9.92, 0.65, 9.22], [0.18, 9.35, 7.92], [7.49, 4.02, 0.14], [4.11, 1.57, 8.28], [1.18, 8.39, 1.41], [4.85, 10.23, 7.91], [1.82, 6.29, 5.26], [1.69, 4.07, 6.88], [10.72, 4.78, 2.97], [6.67, 10.76, 0.73], [2.72, 10.35, 0.62], [1.45, 8.17, 9.88], [3.88, 5.0, 5.64], [3.19, 9.03, 2.9], [8.25, 6.39, 10.68], [8.37, 2.15, 8.05], [1.43, 8.81, 5.14], [8.06, 4.74, 8.8], [8.83, 8.84, 0.38], [1.86, 3.99, 4.11], [2.99, 1.63, 10.64]], "P": [[5.42, 6.82, 9.11], [6.32, 8.22, 3.27], [2.94, 0.85, 5.28], [0.84, 7.47, 5.18], [7.53, 5.07, 10.24], [3.97, 2.42, 0.48], [10.89, 1.66, 9.84], [5.24, 0.68, 8.0]], "Si": [[8.84, 3.67, 7.79], [8.81, 0.27, 3.8], [7.68, 8.8, 8.25], [0.56, 0.81, 3.56], [0.86, 3.69, 8.26], [9.24, 7.25, 0.55], [7.78, 9.72, 1.29], [9.98, 6.15, 3.36], [1.14, 7.39, 0.13], [7.96, 9.24, 5.47], [0.87, 3.75, 2.8], [5.28, 5.15, 6.42], [3.68, 9.65, 6.91], [8.2, 0.83, 9.09], [7.87, 4.94, 5.05], [4.14, 9.62, 4.03], [10.23, 8.4, 7.15], [2.06, 9.63, 1.91], [6.74, 1.32, 0.51], [2.15, 4.57, 11.08], [2.16, 0.27, 10.6], [2.28, 4.74, 5.5], [1.6, 9.18, 8.68], [5.31, 2.32, 5.83], [7.18, 2.63, 3.37]]}}, "density": {"method": "The volume that VASP's r²SCAN+rVV10 gave after the learned potential's quench.", "known_error": "It was 4% from the measured density (root mean square) in 45 oxide glasses and dense films.", "g_per_cm3": 2.52}, "thermal_conductivity": {"method": "Calculated by the harmonic theory of Allen and Feldman, in r²SCAN+rVV10 without spin, by our plane-wave PAW DFT code. That relaxed the cell's atoms again at its volume, to 0.003 eV/Å, and found its force constants by perturbation theory, at 500 eV and Γ. They were interpolated to 4×4×4 wavevectors, with the long-ranged forces of the Born charges. A mode's diffusivity sums its couplings to the others by the heat flux, and we gave that sum's delta function a Gaussian's standard deviation of 1.5 meV, which is four spacings of the lower half of the modes. The modes have Bose–Einstein statistics, and the structure is frozen at every temperature. Anharmonicity, the long free paths of sound waves, any electrons' heat and a film's interfaces are left out.", "known_error": "It usually reads low, and it failed its check on films. For about 55 bulk oxide glasses at room temperature, it gave a median 0.8 of the measured value, and 0.65 to 1.1 for eight in ten. About a quarter of those were measured as diffusivities, which we multiplied by our own heat capacities. For 19 oxide and nitride films the median was 0.8 too, but that range was 0.5 to 1.6, and it predicted the changes between one laboratory's films no better than assuming none. In–Zn and In–Ga–Zn oxides read 0.45 to 0.75, and no oxide of Hf or Zr could be checked. Other temperatures are nearly unchecked, and the cold values can be much lower still, as Si₃N₄'s was at 100 K.", "at_300_k_w_per_m_k": 0.93, "along_x_y_and_z_at_300_k_w_per_m_k": [0.999, 0.83, 0.961], "by_temperature_w_per_m_k": {"100 K": 0.446, "150 K": 0.63, "200 K": 0.761, "250 K": 0.857, "300 K": 0.93, "400 K": 1.03, "500 K": 1.09, "600 K": 1.14}}, "dielectric_response": {"method": "Perturbation theory in r²SCAN+rVV10 by our DFT code, on a shifted 2×2×2 mesh, with the ions' part from the harmonic modes at Γ. One soft mode can dominate that part in a cell.", "known_error": "These weren't themselves checked against measurements. In 356 oxide cells both constants were a median 2% above those of a method in VASP, whose static constant erred by about 25% against measured oxides. That one was 1.6 to 1.8 times too high for five of nine films with much La or Zr, and only 0.4 to 0.6 of the four highest measured constants, those of Nb₂O₅, SrTa₂O₆, LaLuO₃ and a bismuth borate.", "electronic_dielectric_constant": 2.32, "static_dielectric_constant": 4.43, "mean_born_charges_e": {"O": -1.59, "P": 3.4, "Si": 3.38}}, "run_times": ["r²SCAN+rVV10 relaxation, perturbation theory with a field and Allen–Feldman sums in our DFT code (103 atoms): 384 s on 16 vCPUs (AMD EPYC)."]}